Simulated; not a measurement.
{"conductor": "NiAl (CsCl type)", "space_group": "Pm-3m (221)", "shape": "a free-standing (110) film", "atoms_in_the_bare_cut's_repeat": "Al11Ni11", "nominal_thickness_nm_at_r²SCAN's_lattice": 2.23, "series": ["The (110) films of NiAl (CsCl type)"], "about": "The ballistic conductance counts the channels that are open along the current, with the atoms at rest. It's the most that this perfect periodic structure could pass, with ideal contacts, and isn't a resistivity: a real line conducts far less once it's longer than a mean free path, and roughness can scatter its surface's states most.", "method": "Plane-wave PAW DFT in VASP, in r²SCAN, PBEsol and RPBE, at 450 eV, with the datasets Al and Ni, about 15 Å of vacuum and no dipole correction. The structure is r²SCAN's, and in PBEsol and RPBE it's scaled evenly to that method's own bulk volume, without being relaxed again. The self-consistent run, which gives the work function, has a Gaussian smearing of 0.06 eV, and k-points that span 60 Å or more. In its fixed potential we took the bands and their slopes at 1712 k-points in r²SCAN, on a mesh that is 3 times as fine near the Fermi level. Our own script then continued each level linearly across its cell of that mesh, found the chemical potential at 300 K, and averaged the number of open channels over the electrons' energies. The bulk's values are calculated likewise, along the same direction. The nominal thickness is that of a layer that holds the conductor's atoms at the bulk's mean volume for an atom. The excess energy is at 0 K, over as much of the bulk crystal as its atoms make. 1 fΩ m² is 10⁻¹⁵ Ω m², and one quantum is 77.5 µS.", "structure_found_by": "It's a flat cut through the crystal. It keeps r²SCAN's bulk lattice along its plane, in the shortest repeat. PBEsol relaxed all its atoms, both as cut and from a shaken start with no symmetry. The shaken one ended no lower, to within 7 meV, so r²SCAN then relaxed the other. Longer repeats and other packings weren't searched, so it needn't be the lowest form, and a real film might reconstruct or break up. r²SCAN's relaxation has 0.1 eV of smearing, and k-points that span 40 Å or more. With those it also tried a start with parallel moments and one with mixed signs. No moment of 0.1 μB stayed that lowers the cell by 3 meV, so the final runs start with no spin.", "tests": "Our sums gave free electrons' exact conductance within 1% in one, two and three dimensions, but they can miscount at a node or a small gap, usually upwards, unless the mesh there is very fine. Several metals' bulk conductances are within about 1% of those that a second code, our DFT code, gave by another method, and CoSi's and CuAl2's within 3%. A finer mesh moved most tested bulks' by at most about 1%. In seven films, of Cu, Ru, Mo, NiAl, MoP, CoSi and NbAs, a cutoff of 600 eV, 5 Å more vacuum, denser k-points or a finer mesh for the bands moved r²SCAN's conductance by at most 1.1%, its excess energy by 0.4% and its work function by 0.03 eV (0.7%). ", "lab_check": "The conductance hasn't been checked against measurements. The work functions missed our check, on 24 clean faces of ten elements, in films of 1.5 nm or more, against Derry, Kern and Worth's recommended values (as arXiv:1902.07811 quotes them). On average r²SCAN's were 0.28 eV (5.9%) off, PBEsol's 0.20 eV (4.2%) and RPBE's 0.41 eV (8.7%), mostly too low, where our mark was 5%. Their changes between faces were 38 to 43% off, against a mark of 35%, though about 89% had the right sign.", "results": {"r²SCAN": {"ballistic_conductance_along": {"[001]": {"in_quanta_of_2e2_over_h_per_nm_of_width": 27.5, "per_area_of_the_cross_section_per_fOhm_m2": 0.957, "the_bulk's_per_fOhm_m2": 0.988, "over_the_bulk's": 0.969, "quanta_with_the_chemical_potential_shifted_by_eV": {"-0.2": 26.9, "-0.1": 26.5, "+0.1": 26.8, "+0.2": 25.9}, "conductivity_over_the_bulk's_if_all_states_had_one_lifetime": 0.822}, "[1-10]": {"in_quanta_of_2e2_over_h_per_nm_of_width": 26.0, "per_area_of_the_cross_section_per_fOhm_m2": 0.905, "the_bulk's_per_fOhm_m2": 1.03, "over_the_bulk's": 0.88, "quanta_with_the_chemical_potential_shifted_by_eV": {"-0.2": 24.6, "-0.1": 25.5, "+0.1": 25.9, "+0.2": 25.7}, "conductivity_over_the_bulk's_if_all_states_had_one_lifetime": 0.776}}, "density_of_states_at_the_chemical_potential_per_eV_and_atom_of_the_conductor": 0.433, "the_bulk's_density_of_states": 0.391, "work_function_eV": 4.83, "excess_energy_eV_per_atom": 0.117, "excess_energy_per_nominal_surface_J_m2": 1.78}, "PBEsol": {"lengths_scaled_by": 1.0003, "ballistic_conductance_along": {"[001]": {"in_quanta_of_2e2_over_h_per_nm_of_width": 27.7, "per_area_of_the_cross_section_per_fOhm_m2": 0.964, "the_bulk's_per_fOhm_m2": 0.995, "over_the_bulk's": 0.969, "quanta_with_the_chemical_potential_shifted_by_eV": {"-0.2": 27.0, "-0.1": 26.7, "+0.1": 27.0, "+0.2": 26.0}, "conductivity_over_the_bulk's_if_all_states_had_one_lifetime": 0.821}, "[1-10]": {"in_quanta_of_2e2_over_h_per_nm_of_width": 26.7, "per_area_of_the_cross_section_per_fOhm_m2": 0.928, "the_bulk's_per_fOhm_m2": 1.03, "over_the_bulk's": 0.9, "quanta_with_the_chemical_potential_shifted_by_eV": {"-0.2": 24.9, "-0.1": 26.3, "+0.1": 26.4, "+0.2": 26.0}, "conductivity_over_the_bulk's_if_all_states_had_one_lifetime": 0.8}}, "density_of_states_at_the_chemical_potential_per_eV_and_atom_of_the_conductor": 0.445, "the_bulk's_density_of_states": 0.401, "work_function_eV": 4.83, "excess_energy_eV_per_atom": 0.119, "excess_energy_per_nominal_surface_J_m2": 1.81}, "RPBE": {"lengths_scaled_by": 1.0186, "ballistic_conductance_along": {"[001]": {"in_quanta_of_2e2_over_h_per_nm_of_width": 27.1, "per_area_of_the_cross_section_per_fOhm_m2": 0.925, "the_bulk's_per_fOhm_m2": 0.966, "over_the_bulk's": 0.958, "quanta_with_the_chemical_potential_shifted_by_eV": {"-0.2": 26.9, "-0.1": 26.2, "+0.1": 26.4, "+0.2": 25.4}, "conductivity_over_the_bulk's_if_all_states_had_one_lifetime": 0.808}, "[1-10]": {"in_quanta_of_2e2_over_h_per_nm_of_width": 26.5, "per_area_of_the_cross_section_per_fOhm_m2": 0.907, "the_bulk's_per_fOhm_m2": 0.997, "over_the_bulk's": 0.91, "quanta_with_the_chemical_potential_shifted_by_eV": {"-0.2": 24.9, "-0.1": 26.2, "+0.1": 26.4, "+0.2": 25.9}, "conductivity_over_the_bulk's_if_all_states_had_one_lifetime": 0.817}}, "density_of_states_at_the_chemical_potential_per_eV_and_atom_of_the_conductor": 0.468, "the_bulk's_density_of_states": 0.425, "work_function_eV": 4.63, "excess_energy_eV_per_atom": 0.098, "excess_energy_per_nominal_surface_J_m2": 1.44}}, "agreement_on_the_conductance_per_area": {"[001]": {"range_across_methods_as_percent_of_their_mean": 4, "it_is": "below the bulk's in every method"}, "[1-10]": {"range_across_methods_as_percent_of_their_mean": 3, "it_is": "below the bulk's in every method"}}, "inside_the_film": {"about": "In r²SCAN. The shares of the conductance along [001] weigh each state by its projections on the atoms' spheres, which favour d orbitals.", "layers": 11, "spacings_of_the_top_layers_in_the_bulk_and_here_A": [[2.023, 2.016], [2.023, 2.014], [2.023, 2.029]], "percent_of_the_conductance_by_layer_from_the_top": [["AlNi", 10.8], ["AlNi", 9.0], ["AlNi", 9.1], ["AlNi", 8.4], ["AlNi", 8.3], ["AlNi", 8.5], ["AlNi", 8.3], ["AlNi", 8.4], ["AlNi", 9.1], ["AlNi", 9.0], ["AlNi", 10.8]]}, "structure_in_r²SCAN": {"repeat_A": [[2.8616, 0.0, 0.0], [0.0, 4.0469, 0.0]], "currents'_directions": {"[001]": [1.0, 0.0, 0.0], "[1-10]": [0.0, 1.0, 0.0]}, "atoms_A": [["Al", 1.431, 2.023, 7.403], ["Ni", 0.0, 0.0, 7.58], ["Al", 1.431, 0.0, 9.494], ["Ni", 0.0, 2.023, 9.521], ["Al", 1.431, 2.023, 11.528], ["Ni", 0.0, 0.0, 11.514], ["Al", 1.431, 0.0, 13.551], ["Ni", 0.0, 2.023, 13.55], ["Al", 1.431, 2.023, 15.574], ["Ni", 0.0, 0.0, 15.58], ["Al", 1.431, 0.0, 17.6], ["Ni", 0.0, 2.023, 17.6], ["Al", 1.431, 2.023, 19.626], ["Ni", 0.0, 0.0, 19.62], ["Al", 1.431, 0.0, 21.649], ["Ni", 0.0, 2.023, 21.65], ["Al", 1.431, 2.023, 23.672], ["Ni", 0.0, 0.0, 23.686], ["Al", 1.431, 0.0, 25.706], ["Ni", 0.0, 2.023, 25.679], ["Al", 1.431, 2.023, 27.797], ["Ni", 0.0, 0.0, 27.62]]}, "run_times": ["r²SCAN relaxation of a bulk crystal, in VASP, 2 runs (2 atoms): 11 to 27 s each on 16 vCPUs (AMD EPYC).", "r²SCAN bands of a bulk crystal, in VASP (2 atoms): 209 s on 16 vCPUs (AMD EPYC).", "PBEsol relaxation of a bulk crystal, in VASP, 2 runs (2 atoms): 7 to 8 s each on 16 vCPUs (AMD EPYC).", "PBEsol bands of a bulk crystal, in VASP (2 atoms): 84 s on 16 vCPUs (AMD EPYC).", "RPBE relaxation of a bulk crystal, in VASP, 2 runs (2 atoms): 8 to 10 s each on 16 vCPUs (AMD EPYC).", "RPBE bands of a bulk crystal, in VASP (2 atoms): 85 s on 16 vCPUs (AMD EPYC).", "PBEsol relaxation of a film, in VASP, 2 runs (22 atoms): 510 to 795 s each on 16 vCPUs (AMD EPYC, Intel Xeon).", "r²SCAN relaxation of a film, in VASP (22 atoms): 754 s on 16 vCPUs (Intel Xeon).", "r²SCAN single point of a film, in VASP, 2 runs (22 atoms): 1,857 to 4,584 s each on 16 vCPUs (AMD EPYC).", "r²SCAN bands of a film, in VASP (22 atoms): 16,270 s on 16 vCPUs (AMD EPYC).", "r²SCAN single point of a bulk crystal, in VASP (2 atoms): 75 s on 16 vCPUs (AMD EPYC).", "PBEsol bands of a film, in VASP (22 atoms): 11,466 s on 16 vCPUs (AMD EPYC).", "PBEsol single point of a bulk crystal, in VASP (2 atoms): 38 s on 16 vCPUs (AMD EPYC).", "RPBE bands of a film, in VASP (22 atoms): 9,558 s on 16 vCPUs (AMD EPYC).", "RPBE single point of a bulk crystal, in VASP (2 atoms): 42 s on 16 vCPUs (AMD EPYC)."]}